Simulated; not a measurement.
{"formula": "Ta3O6N", "space_group": "Cm", "property": "surface energy and band edges", "of": {"face": "(10 0 -3)", "terminations": ["TaO6N (out of Ta5O16N3), with Ta2O at 0.40 Å beneath it as cut", "Ta4O10N2 (out of Ta5O16N3), with Ta2O at 0.38 Å beneath it as cut"]}, "method": {"name": "r²SCAN on a slab", "program": "dft"}, "notes": ["The cut isn't flat, but goes round some atoms.", "The cut breaks 8.5 Ta–O (1.97 to 2.29 Å) and 3.0 Ta–N (1.99 to 2.31 Å) bonds per nm², for the two new faces together.", "The slab's two sides differ, so its energy and stress are their means, and any pair of numbers is in the order of the terminations.", "The slab is bare and stoichiometric. A learned potential (PET-OMat) chose its cut.", "The values leave out spin–orbit coupling.", "The remaining notes are on the crystal's structure and ground state.", "The gap in r²SCAN is typically 20 to 30% too narrow, by our tests."], "caution": "Some of these results are doubtful; see the notes after them.", "values": {"mean_surface_energy_J_per_m2": null, "ionisation_energy_eV": null, "electron_affinity_eV": null}, "structure": {"cell": {"a": 20.724, "b": 3.855, "c": 11.924, "beta": 120}, "sites": [["Ta", "2a", 0, 0, 0], ["Ta", "2a", 0.0238, 0, 0.7457], ["Ta", "2a", 0.1027, 0, 0.3717], ["Ta", "2a", 0.2098, 0, 0.7411], ["Ta", "2a", 0.6284, 0, 0.0036], ["Ta", "2a", 0.7354, 0, 0.3705], ["Ta", "2a", 0.8113, 0, 0.0002], ["Ta", "2a", 0.8391, 0, 0.7391], ["Ta", "2a", 0.9199, 0, 0.373], ["O", "2a", 0.0184, 0, 0.3846], ["O", "2a", 0.0474, 0, 0.1844], ["O", "2a", 0.1269, 0, 0.7587], ["O", "2a", 0.1661, 0, 0.5629], ["O", "2a", 0.2104, 0, 0.37], ["O", "2a", 0.2946, 0, 0.9596], ["O", "2a", 0.3216, 0, 0.7477], ["O", "2a", 0.4187, 0, 0.3721], ["O", "2a", 0.5175, 0, 0.0019], ["O", "2a", 0.5477, 0, 0.7915], ["O", "2a", 0.6287, 0, 0.3742], ["O", "2a", 0.6715, 0, 0.1816], ["O", "2a", 0.7153, 0, 0.9959], ["O", "2a", 0.7904, 0, 0.559], ["O", "2a", 0.8199, 0, 0.3586], ["O", "2a", 0.8718, 0, 0.1776], ["O", "2a", 0.8957, 0, 0.9591], ["O", "2a", 0.9689, 0, 0.5671], ["N", "2a", 0.0923, 0, 0.969], ["N", "2a", 0.7481, 0, 0.7832], ["N", "2a", 0.9438, 0, 0.7915]], "relaxed_in": "r²SCAN", "starting_structure": "a calculated one from the Materials Project", "slab": {"atoms": 240, "thickness_A": 16.6, "surface_cell": {"a": 3.85, "b": 51.68, "gamma": 87.9}}}, "ground_state": {"method": "r²SCAN", "program": "dft", "energy_above_hull_meV_per_atom": 9, "magnetic_order": "none"}, "notes_on_the_results": {"notes": ["As cut, the slab has an electric field inside, from a polar cut or from charge that passes between its sides, and it wasn't relaxed. Another termination of this face needn't have one. Such a field tilts a slab's levels, and makes its energy depend on its thickness. So its figures are unreliable, and none is given as a value."], "on_the_method": {"known_error": "None applies, since it gives no value."}}, "run_times": {"this_property": ["The learned potential PET-OMat, first guess at the structure, which DFT may not use (30 atoms): 15 s on 4 vCPUs (AMD EPYC).", "The learned potential PET-OMat, screening and relaxations of candidate slabs, 8 runs: from 7 s (at most 128 atoms) to 13 min (at most 128 atoms, 12 faces) on 16 vCPUs, summing to 34 min.", "r²SCAN single point, 15 runs: from 35 s (60 atoms, 12 k-points, cell with vacuum) to 14 min (150 atoms, 30 k-points, cell with vacuum) on 16 vCPUs (Intel Xeon), summing to 69 min.", "r²SCAN single point (30 atoms, 36 k-points): 64 s on 4 vCPUs (Intel Xeon).", "r²SCAN single point (240 atoms, 30 k-points, cell with vacuum): 28 min on 32 vCPUs (Intel Xeon).", "r²SCAN single point, 3 runs (30 atoms): from 28 s (36 k-points) to 99 s (28 k-points) on 4 vCPUs, summing to 2.8 min.", "r²SCAN single point, 2 runs: 2.0 min (180 atoms, 4 k-points, cell with vacuum) and 2.4 min (30 atoms, 525 k-points) on 16 vCPUs.", "r²SCAN relaxation in a fixed cell (180 atoms, 2 k-points, cell with vacuum, 7 steps): 2.0 min on 16 vCPUs (AMD EPYC).", "r²SCAN relaxation in a fixed cell (270 atoms, 2 k-points, cell with vacuum, 9 steps): 3.0 min on 16 vCPUs (Intel Xeon).", "r²SCAN single point with band energies (270 atoms, 4 k-points, bands at 10 k-points, cell with vacuum): 9.0 min on 16 vCPUs (Intel Xeon).", "r²SCAN single point with band energies, 2 runs (30 atoms, 24 k-points, bands at 1 k-point): 33 to 40 s each on 4 vCPUs (Intel Xeon).", "HSE06 single point (30 atoms, 24 k-points): 46 s on 16 vCPUs (AMD EPYC).", "HSE06 single point (180 atoms, 2 k-points, cell with vacuum): 7.4 min on 16 vCPUs (Intel Xeon).", "Together these used 50 vCPU-hours.", "These runs were for 6 cuts of its faces together."]}}